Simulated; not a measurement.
{"formula": "ZrS2", "space_group": "R-3m", "property": "point defect", "of": {"defect": "Er on Zr's site"}, "method": {"name": "HSE06 supercell at one k-point, with the atoms held where r²SCAN+rVV10 left them after a search in PBEsol, and corrected for its size, with the 4f electrons of Er held in the core, as many as Er³⁺ has", "program": "VASP 6.6.1, with our DFT code for the band gap and the permittivities, and pydefect 0.10.1 for the correction", "known_error": "This sort of defect wasn't checked systematically, but donors' levels deeper than 0.1 eV were 0.3 eV from measured ones on average, and anion vacancies' 0.5 eV; any level at which the 4f shell of Er gains or loses an electron is missing, and so is any charge that needs one."}, "notes": ["Charges from +1 to −1 were calculated, in a supercell of 48 atoms whose images lie 9.7 Å apart. There, at one mean-value k-point, away from Γ, VASP relaxed nine defect structures with PBEsol, and then, with r²SCAN+rVV10, the best at each charge that the defect held. A relaxation stops, often at its first step in the second functional, once it is predicted to gain under 4 meV more in the first or 8 meV in the second, and that gain is counted. One that runs out of steps may have up to 50 meV left. The size correction (after Kumagai and Oba) uses a static permittivity of 6 to 43 by axis.", "The 4f electrons of Er are held in the core, so any band edge, level or trapping that they would bring is left out.", "Only the nearest neighbours are listed, so longer bonds may be left out.", "The remaining notes are on the crystal's structure and ground state.", "The gap in r²SCAN+rVV10 is typically 20 to 30% too narrow, by our tests."], "caution": "Some of these results are doubtful; see the notes after them.", "structure": {"cell": {"a": 3.676, "c": 35.553}, "sites": [["Zr", "6c", 0, 0, 0.0824], ["S", "6c", 0, 0, 0.2104], ["S", "6c", 0, 0, 0.3752]], "relaxed_in": "r²SCAN+rVV10", "starting_structure": "a calculated one from the Alexandria database"}, "values": {"host_band_gap_eV": 1.63, "stable_charges": [0, -1], "transition_levels": [{"charges": "0/-1", "above_valence_band_eV": null, "below_conduction_band_eV": null}]}, "ground_state": {"method": "r²SCAN+rVV10", "program": "our DFT code", "energy_above_hull_meV_per_atom": 0, "magnetic_order": "none"}, "notes_on_the_results": {"notes": ["VASP then ran HSE06 on two of the defect's structures and on the perfect cell, with the atoms held. Those are the states that were stable in r²SCAN or might become so, and the hybrid hasn't tested any other charge. The valence-band top is the perfect cell's highest level, moved by r²SCAN's step from its k-point to the true top, and the gap of 1.6 eV is HSE06's by our DFT code.", "A carrier is widely spread in the hybrid. In so small a cell its exchange with itself and the size correction then make its level too deep, so that isn't settled. In our tests such acceptors came out 0.15 to 0.35 eV deeper than measured.", "As the Fermi level rises through the gap, the defect's charge goes from 0 to −1. (0/−1) isn't settled, and came out 0.12 eV above the valence-band top and 1.51 eV below the conduction-band bottom. No positive state was found to be stable in the gap.", "Counting from the valence-band top, the study from r²SCAN+rVV10's energies, in the same gap, has (0/−1) shallow, about 0.024 eV from the valence-band top by a hydrogen-like model.", "At a charge of −1, it has 6 S at 2.66 Å, where Zr had 6 S at 2.57 Å. At a charge of 0, with one unpaired electron, it has 6 S at 2.67 Å, where Zr had 6 S at 2.57 Å.", "At a charge of 0 a carrier has a wide orbital, which in so small a cell gains up to 0.12 eV too much by exchange with itself, so it may be bound that much less."]}, "run_times": {"this_property": ["Our DFT code, r²SCAN single point, 2 runs (6 atoms): 6 s (100 k-points) and 7 s (338 k-points) on 4 vCPUs (AMD EPYC).", "Our DFT code, r²SCAN single point with band energies, 3 runs (6 atoms, 100 k-points): from 5 s (bands at 8 k-points) to 9 s (bands at 61 k-points) on 4 vCPUs (AMD EPYC), summing to 20 s.", "Our DFT code, HSE06 single point with band energies, 2 runs (6 atoms, 121 k-points): 61 s (bands at 1 k-point) and 64 s (bands at 2 k-points) on 16 vCPUs (Intel Xeon).", "Our DFT code, r²SCAN single point with band energies (6 atoms, 128 k-points, bands at 4 k-points): 9 s on 4 vCPUs (Intel Xeon).", "Our DFT code, r²SCAN DFPT Γ-point phonons, permittivity and Born charges with their ground state (6 atoms, 121 k-points, 392-point k-mesh for the density and further k-points of its own for the field's response): 33 s on 16 vCPUs (Intel Xeon).", "pydefect, finite-size charge corrections, 13 runs: 2 to 3 s each on 4 vCPUs (Intel Xeon), summing to 30 s.", "Its runs, timed or not, include those on the perfect crystal, and the semilocal search for the defect's structures."]}}